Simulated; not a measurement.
{"formula": "AuGaTe2", "space_group": "Pna2_1", "property": "plasma frequency and Fermi velocity", "method": {"name": "r²SCAN+rVV10", "program": "The DFT code and BoltzTraP2 26.3.1", "known_error": "In our tests on 28 metals, its plasma frequencies missed the measured ones by 13% in the median and were mostly too high, most of all in the magnets Fe and FeSn, at 1.7 and 2.6 times the measured."}, "caution": "Some of these results are doubtful; see the notes after them.", "values": {"plasma_frequency_eV": null, "rms_fermi_velocity_1e5_m_per_s": null, "resistivity_times_mean_free_path_1e-16_ohm_m2": null}, "structure": {"cell": {"a": 7.514, "b": 8.726, "c": 7.2}, "sites": [["Au", "4a", 0.1008, 0.1315, 0], ["Ga", "4a", 0.0769, 0.6289, 0.0164], ["Te", "4a", 0.0694, 0.6214, 0.6482], ["Te", "4a", 0.088, 0.1216, 0.6277]], "relaxed_in": "r²SCAN+rVV10", "starting_structure": "a calculated one from the Alexandria database"}, "ground_state": {"method": "r²SCAN+rVV10", "program": "dft", "energy_above_hull_meV_per_atom": 43, "magnetic_order": "none"}, "notes_on_the_results": {"notes": ["BoltzTraP2 interpolated the bands from 10260 irreducible k-points. The sums over the Fermi surface are at 300 K, without spin–orbit coupling. The plasma frequency is Drude's, unscreened. All electrons are taken to have one mean free path λ, which isn't calculated. Correlations that make electrons heavier are left out. The figures below failed a check, so they are only a guide, and aren't given as values.", "The plasma frequency is 0.14 eV along a, 0.11 along c and 0.10 along b, with a root mean square of 0.12. The root-mean-square velocity is 5.80 × 10⁵ m/s. On their own k-mesh, these sums have 0.000 states per eV and atom at the Fermi level.", "The resistivity times λ is 17000 × 10⁻¹⁶ Ω m² along a, 31000 along c and 35000 along b, with a harmonic mean of 25000. A product of over 999 isn't given as a value, since it is only rough, and the k-mesh's noise can make it far too low.", "With under 0.02 states per eV and atom at the Fermi level the sums are unsure, since the k-meshes may miss or misjudge such small pockets of carriers. The valence and conduction bands overlap by next to nothing, if at all, so the number of carriers depends strongly on the temperature.", "These figures aren't quite converged: between the two densest k-meshes that were used, the lowest, the middle and the highest plasma frequency differ by 0.01, 0.01 and 0.00 eV, and their root mean square by 3%.", "A plasma frequency under 0.2 eV may be mostly the k-mesh's noise.", "The remaining notes are on the crystal's structure and ground state.", "Another structure of this formula, one built by analogy with a form of AuAlTe₂, in space group Ibam, lies 40 meV per atom below the crystal.", "The ground state's bands, in r²SCAN+rVV10, touch or overlap only slightly, and that functional can close a real gap."]}, "run_times": {"this_property": ["r²SCAN+rVV10 single point with band energies, 26 runs (16 atoms, 96 k-points): from 26 s (bands at 96 k-points) to 4.9 min (bands at 1,026 k-points) on 16 vCPUs, summing to 72 min.", "BoltzTraP2, band interpolation and Boltzmann transport, 5 runs (16 atoms, 4 bands): from 2 s (96 irreducible k-points) to 13 s (1,368 irreducible k-points) on 4 vCPUs (AMD EPYC), summing to 25 s.", "BoltzTraP2, band interpolation and Boltzmann transport, 2 runs (16 atoms, 4 bands): 46 s (3,718 irreducible k-points) and 7.1 min (10,260 irreducible k-points) on 32 vCPUs (AMD EPYC).", "Together these used 23 vCPU-hours."]}}